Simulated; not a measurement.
{"material": "amorphous Zn₆₄In₂₂Zr₁₄ oxide", "nominal_atomic_percent": {"In": 9.78, "O": 55.56, "Zn": 28.44, "Zr": 6.22}, "how_its_cells_were_made": "The learned potential PET-MAD-S 1.6 cooled 6 melts of about 101 atoms (starting temperature 2800 to 3100 K) at 65 to 200 K/ps, with its pressure corrected to DFT's, to 45% of their starting temperature, and then to 300 K in a few ps. VASP, in r²SCAN+rVV10 without spin, then relaxed each glass's atoms and volume at 0 K. Springs kept the hot anions from pairing. So fast a quench leaves more disorder than a real glass has, and the composition may really crystallise or unmix.", "cell": "Number 5 of 6. One cell's values scatter about the glass's.", "atoms_in_the_cell": {"In": 10, "O": 56, "Zn": 29, "Zr": 6}, "structure": {"method": "A learned potential's quench, last relaxed in r²SCAN+rVV10 by our DFT code.", "cubic_cell_side_angstrom": 10.865, "positions_angstrom": {"In": [[0.02, 9.82, 10.45], [0.98, 7.18, 5.35], [0.25, 1.18, 7.61], [2.78, 1.9, 2.3], [7.51, 10.2, 0.31], [7.24, 3.56, 10.82], [0.56, 6.8, 9.17], [9.37, 9.15, 7.49], [3.79, 9.87, 1.75], [7.34, 0.36, 7.94]], "O": [[6.66, 3.54, 2.01], [3.05, 3.91, 2.11], [7.58, 8.17, 0.45], [10.26, 5.07, 9.62], [4.59, 9.02, 3.52], [0.92, 2.07, 1.28], [10.56, 2.31, 9.38], [5.97, 10.66, 9.5], [4.67, 2.18, 3.23], [8.69, 7.07, 8.28], [0.85, 6.03, 7.22], [2.41, 0.08, 3.22], [5.58, 7.22, 9.19], [8.85, 10.39, 9.3], [5.94, 10.48, 1.76], [3.82, 5.49, 4.25], [9.62, 2.58, 3.89], [10.11, 10.7, 3.7], [7.99, 2.74, 8.97], [1.24, 10.66, 6.45], [9.22, 0.41, 6.73], [2.47, 6.94, 2.37], [4.43, 8.37, 0.39], [3.97, 3.07, 6.03], [7.61, 8.59, 4.17], [6.47, 1.85, 6.82], [9.28, 3.21, 0.93], [0.32, 8.76, 8.5], [0.66, 5.25, 4.46], [4.62, 5.31, 0.57], [7.42, 5.58, 10.7], [0.33, 5.29, 1.58], [5.86, 6.35, 2.5], [10.46, 7.72, 0.02], [2.61, 8.35, 5.25], [9.91, 7.87, 5.9], [6.53, 5.08, 7.12], [10.85, 7.83, 3.35], [1.35, 0.18, 9.26], [3.63, 5.07, 7.81], [6.03, 4.02, 4.63], [7.15, 1.46, 0.41], [6.98, 0.87, 4.17], [7.18, 9.16, 7.25], [3.64, 8.79, 7.99], [2.05, 3.51, 9.84], [1.54, 9.42, 1.11], [5.26, 7.14, 6.15], [9.58, 0.08, 0.88], [0.78, 2.98, 6.77], [9.25, 4.33, 6.47], [3.58, 0.91, 0.56], [5.33, 3.14, 9.72], [8.46, 5.4, 3.75], [4.38, 10.82, 5.7], [2.44, 6.45, 9.85]], "Zn": [[0.79, 7.54, 1.54], [2.51, 10.45, 5.07], [6.39, 1.49, 2.32], [9.71, 6.12, 6.88], [4.79, 9.18, 9.48], [8.48, 3.7, 2.72], [3.62, 6.9, 8.38], [0.73, 10.0, 2.75], [8.84, 6.81, 10.34], [6.35, 3.35, 8.05], [3.19, 6.77, 0.65], [1.92, 5.14, 2.99], [7.27, 6.9, 3.59], [1.98, 9.68, 7.91], [9.11, 1.48, 10.33], [10.16, 1.39, 2.27], [5.24, 1.33, 10.47], [1.87, 4.22, 7.69], [8.85, 0.93, 4.84], [3.75, 7.39, 3.81], [10.17, 5.95, 3.14], [2.04, 1.58, 10.32], [6.33, 9.86, 3.62], [9.56, 3.7, 8.31], [4.45, 8.91, 6.05], [3.79, 4.34, 9.94], [9.45, 8.92, 4.19], [10.7, 3.62, 5.22], [7.69, 4.4, 5.43]], "Zr": [[5.2, 1.7, 5.24], [6.02, 6.89, 0.51], [6.71, 7.2, 7.6], [4.68, 4.94, 6.0], [0.25, 3.83, 0.18], [4.95, 4.44, 2.7]]}}, "density": {"method": "The volume that VASP's r²SCAN+rVV10 gave after the learned potential's quench.", "known_error": "It was 4% from the measured density (root mean square) in 45 oxide glasses and dense films.", "g_per_cm3": 5.81}, "thermal_conductivity": {"method": "Calculated by the harmonic theory of Allen and Feldman, in r²SCAN+rVV10 without spin, by our plane-wave PAW DFT code. That relaxed the cell's atoms again at its volume, to 0.003 eV/Å, and found its force constants by perturbation theory, at 500 eV and Γ. They were interpolated to 4×4×4 wavevectors, with the long-ranged forces of the Born charges. A mode's diffusivity sums its couplings to the others by the heat flux, and we gave that sum's delta function a Gaussian's standard deviation of 0.93 meV, which is four spacings of the lower half of the modes. The modes have Bose–Einstein statistics, and the structure is frozen at every temperature. Anharmonicity, the long free paths of sound waves, any electrons' heat and a film's interfaces are left out.", "known_error": "It usually reads low, and it failed its check on films. For about 55 bulk oxide glasses at room temperature, it gave a median 0.8 of the measured value, and 0.65 to 1.1 for eight in ten. About a quarter of those were measured as diffusivities, which we multiplied by our own heat capacities. For 19 oxide and nitride films the median was 0.8 too, but that range was 0.5 to 1.6, and it predicted the changes between one laboratory's films no better than assuming none. In–Zn and In–Ga–Zn oxides read 0.45 to 0.75, and no oxide of Hf or Zr could be checked. Other temperatures are nearly unchecked, and the cold values can be much lower still, as Si₃N₄'s was at 100 K.", "at_300_k_w_per_m_k": 0.805, "along_x_y_and_z_at_300_k_w_per_m_k": [0.782, 0.871, 0.761], "by_temperature_w_per_m_k": {"100 K": 0.457, "150 K": 0.598, "200 K": 0.694, "250 K": 0.76, "300 K": 0.805, "400 K": 0.859, "500 K": 0.888, "600 K": 0.905}}, "dielectric_response": {"method": "Perturbation theory in r²SCAN+rVV10 by our DFT code, on a shifted 2×2×2 mesh, with the ions' part from the harmonic modes at Γ. One soft mode can dominate that part in a cell.", "known_error": "These weren't themselves checked against measurements. In 356 oxide cells both constants were a median 2% above those of a method in VASP, whose static constant erred by about 25% against measured oxides. That one was 1.6 to 1.8 times too high for five of nine films with much La or Zr, and only 0.4 to 0.6 of the four highest measured constants, those of Nb₂O₅, SrTa₂O₆, LaLuO₃ and a bismuth borate.", "electronic_dielectric_constant": 4.3, "static_dielectric_constant": 16.7, "mean_born_charges_e": {"In": 3.22, "O": -2.2, "Zn": 2.12, "Zr": 4.95}}, "notes_on_the_results": {"remarks": ["2 of the 6 melts showed Bragg peaks at first, and ended amorphous only when cooled again, faster."]}, "run_times": ["r²SCAN+rVV10 relaxation, perturbation theory with a field and Allen–Feldman sums in our DFT code (101 atoms): 645 s on 16 vCPUs (AMD EPYC)."]}